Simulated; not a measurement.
{"formula": "Sc7Sb2Te2", "space_group": "Imm2", "property": "altermagnetism and spin splitting", "method": {"name": "r²SCAN", "program": "dft", "known_error": "Its classing of a given order agreed with a second analysis for all 137 antiferromagnets in our tests, so it is as sure as the calculated order and structure."}, "notes": ["The values leave out spin–orbit coupling.", "The remaining notes are on the crystal's structure and ground state.", "r²SCAN can give a metal moments that are too large, or that the real one lacks, and can choose the wrong order."], "structure": {"cell": {"a": 4.067, "b": 14.451, "c": 8.946}, "sites": [["Sc", "2a", 0, 0, 0], ["Sc", "4d", 0, 0.1219, 0.403], ["Sc", "4d", 0, 0.3228, 0.6186], ["Sc", "4d", 0, 0.349, 0.2202], ["Sb", "4d", 0, 0.2352, 0.9184], ["Te", "2a", 0, 0, 0.6639], ["Te", "2b", 0, 0.5, 0.7577]], "relaxed_in": "r²SCAN", "starting_structure": "a calculated one from the Alexandria database"}, "values": {"is_altermagnet": false, "largest_spin_moment_within_a_sphere_μB": 0.43}, "ground_state": {"method": "r²SCAN", "program": "dft", "energy_above_hull_meV_per_atom": 69, "magnetic_order": "antiferromagnetic"}, "notes_on_the_results": {"notes": ["In the calculated order, spins are opposed in all of the Sc1–Sc1 pairs at 4.07 Å. An element's sites are numbered as they come in the structure. The real crystal's pattern can be another.", "It isn't an altermagnet, since a translation takes one spin's atoms to the other's, which makes the two spins' bands the same at every k-point. None of the orders that were searched is one."]}}